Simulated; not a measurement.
{"material": "WSSe (S–W–Se from the bottom) on WSSe (Se–W–S from the bottom), parallel, under a vertical pressure of 8 GPa", "series": ["WSSe (S–W–Se from the bottom) on WSSe (Se–W–S from the bottom), parallel: the vertical pressure changes"], "method": "Plane-wave PAW DFT in VASP, with static nuclei and a dipole correction, for a free-standing stack. It's relaxed in r²SCAN+rVV10 at 380 eV and 12×12 k-points, and again in each of rev-vdW-DF2, optB86b-vdW and LDA, on that method's own lattice. The lattice is the lone layer's. HSE06-D3(BJ) gives single points on the r²SCAN+rVV10 structures, at 350 eV and 9×9 k-points. Levels are generalised Kohn–Sham ones, on the mesh and the lines of symmetry, or for HSE06 on its mesh and at the main method's edges and valleys. Spin–orbit coupling is left out unless it's named, and starts with spin were tried in r²SCAN+rVV10. Each layer's type of structure is assumed, and it may never have been made in that form. The whole upper layer is shifted along the cell's long diagonal, and at each shift only its mean place in the plane is held. Each stacking keeps its symmetry, which in the hollows is threefold. Barriers and stresses are read from a Fourier series through those energies and slopes. The pressure is a constant force on the outermost atoms, whose work the energies include. Real bilayers switch by moving their walls, so the barrier gives no coercive field. The FFT grids are set by hand, so that compared runs share them, and VASP warns wherever one is under its accurate size.", "definitions": "In the eclipsed stacking the facing anions lie over each other, and the hollow ones are a third and two thirds of the cell's long diagonal from it. A stacking's letters are its planes' sites from the bottom, with capitals for the anions and a space between layers. Two layers are parallel if the sites run the same way from the first plane of each to its second. The binding energy is against the layers alone on the same lattice, per area of one interface, and a spacing is between the facing planes of atoms. The potential's step is the electrostatic potential in the vacuum above less that below, and so is positive where the dipole points up. An electron's vacuum level is that much higher below than above. The polarisation is the dipole per area, which is ε₀ times the step. The moved electrons are those that cross the middle of a gap as the layers are put together.", "known_errors": ["Against measurements, r²SCAN+rVV10's mean absolute error, as a share of their mean, is 16% for the steps of BN's and four dichalcogenides' parallel stacks of 2 to 6 layers (chiefly Wang et al., arXiv:2108.07659, and Cao et al., arXiv:2407.20303; 14 values, mostly too low; 18% in changes between like cases, with 13 of 16 the right way; mark met); 2.8% for a BN bilayer's steps up to 1.7 GPa (arXiv:2609.30491; 5 values, mostly too high; 13% in changes between like cases, with 10 of 10 the right way; mark met); 6% for the splittings at K between the layers of WSe₂ (2 values; 36% in changes between like cases, with 1 of 1 the right way; mark met); 7% for bilayers' shear modes (10 values, mostly too low; 29% in changes between like cases, with 4 of 4 the right way; mark met); 6% for their breathing modes (7 values, mostly too low; 48% in changes between like cases, with 5 of 5 the right way; mark met); 51% for a shear wall's width in WS₂ (Weston et al., arXiv:1911.12664, who don't define it; 1 value, too high; mark missed); 0.3% for hexagonal layers' lattice constants, against their bulk crystals' (11 values, mostly too high; 2.2% in changes between like cases, with 53 of 53 the right way; mark met); 1.6% for the distances between layers' middles, against their bulk crystals' (13 values, mostly too high; 3.4% in changes between like cases, with 67 of 67 the right way; mark met). The marks are our own, and were set beforehand.", "Barriers and binding energies weren't checked against measurements. In an early sample of these bilayers, the bridge's energy differs from the RPA's by 6% (40 cases, and 30% at worst) in r²SCAN+rVV10, and by 77% (40 cases, mostly above, and 124% at worst) in HSE06-D3(BJ). Neither the RPA nor HSE06-D3(BJ) has its own spacings, on which that energy depends steeply.", "The LDA has no long-range dispersion. Its binding energies in an early sample of bilayers differ from r²SCAN+rVV10's by 34% (144 cases, mostly below, and 50% at worst).", "In an early sample, Quantum ESPRESSO differs from VASP by 7% (47 cases, mostly below, and at worst −9.9 against +1.9 mV) in the step, and 11% (56 cases, mostly below, and 18% at worst) in the bridge's energy. Each such percentage is the sum of the differences' sizes over the sum of the values'. A later case can differ by more than the sample's worst.", "A Janus layer's own step differs between the codes through Quantum ESPRESSO's potentials, which were made for PBE. In one MoSSe layer its step is 11% under VASP's with PseudoDojo's and 5% over with SG15's, while harder potentials move VASP's by under 2%.", "Band edges and gaps weren't checked against measurements. These methods' gaps, HSE06's included, are usually under a free layer's quasiparticle gap."], "layers_from_the_bottom": [{"layer": "WSSe (Se–W–S from the bottom)", "structure": "trigonal prismatic (H)", "r²SCAN+rVV10": {"own_lattice_constant_A": 3.237, "strain_percent": 0.0, "size_of_its_own_step_V": 0.716}}, {"layer": "WSSe (S–W–Se from the bottom)", "structure": "trigonal prismatic (H)", "r²SCAN+rVV10": {"own_lattice_constant_A": 3.237, "strain_percent": 0.0, "size_of_its_own_step_V": 0.716}}], "symmetry": "The two hollow stackings are each other's mirror images, with the same energy and opposite dipoles. So only the first is listed, and the bridge and the eclipsed stacking have no vertical dipole.", "lattice_constant_A": {"r²SCAN+rVV10": 3.237, "rev-vdW-DF2": 3.234, "optB86b-vdW": 3.232, "LDA": 3.191}, "stackings": {"first hollow": {"sites": "AbA BcB", "spacing_A": {"r²SCAN+rVV10": 2.591, "rev-vdW-DF2": 2.526, "optB86b-vdW": 2.532, "LDA": 2.449}, "potential's_step_mV": {"r²SCAN+rVV10": -156.9, "rev-vdW-DF2": -162.8, "optB86b-vdW": -160.6, "LDA": -188.1, "HSE06-D3(BJ)": -150.8}, "upward_force_left_on_the_upper_layer_eV_per_A_per_cell": {"HSE06-D3(BJ)": -0.244}, "electrons_moved_up_1e12_per_cm2": {"r²SCAN+rVV10": [6.27]}, "rise_of_the_mean_potential_at_the_atoms_between_the_layers_mV": {"r²SCAN+rVV10": -155.8, "rev-vdW-DF2": -162.2, "rev-vdW-DF2 with spin–orbit coupling": -160.7, "optB86b-vdW": -159.6, "LDA": -187.1, "HSE06": -150.2}, "shear_mode_of_rigid_layers_per_cm": {"r²SCAN+rVV10": 29.8, "rev-vdW-DF2": 31.0, "optB86b-vdW": 30.8, "LDA": 33.1}, "breathing_mode_of_rigid_layers_per_cm": {"r²SCAN+rVV10": 54.6, "rev-vdW-DF2": 55.6, "optB86b-vdW": 55.1, "LDA": 57.5}, "gap_eV": {"r²SCAN+rVV10": 0.655, "rev-vdW-DF2": 0.605, "rev-vdW-DF2 with spin–orbit coupling": 0.53, "optB86b-vdW": 0.628, "LDA": 0.505, "HSE06": 1.014}, "valence_and_conduction_edges_against_the_vacuum_above_eV": {"r²SCAN+rVV10": [-4.374, -3.719], "rev-vdW-DF2": [-4.381, -3.775], "rev-vdW-DF2 with spin–orbit coupling": [-4.376, -3.846], "optB86b-vdW": [-4.339, -3.711], "LDA": [-4.28, -3.775], "HSE06": [-4.533, -3.519]}, "their_places": {"r²SCAN+rVV10": ["Γ, with 45% and 55% on the layers from the bottom", "K, with 100% and 0% on the layers from the bottom"], "rev-vdW-DF2 with spin–orbit coupling": ["Γ, with 45% and 55% on the layers from the bottom", "0.55 of the way from Γ to K, with 75% and 25% on the layers from the bottom"], "HSE06": ["Γ, with 46% and 55% on the layers from the bottom", "K, with 100% and 0% on the layers from the bottom"]}, "splitting_of_the_top_two_filled_levels_at_K_meV": {"r²SCAN+rVV10": 174.0, "rev-vdW-DF2": 183.0, "rev-vdW-DF2 with spin–orbit coupling": 182.0, "optB86b-vdW": 180.0, "LDA": 215.0, "HSE06": 169.0}}, "bridge": {"sites": "midway between the hollows", "energy_over_the_first_hollow_meV_per_cell": {"r²SCAN+rVV10": 57.1, "LDA": 67.63, "HSE06-D3(BJ)": 73.02}, "spacing_A": {"r²SCAN+rVV10": 2.677, "LDA": 2.545}, "upward_force_left_on_the_upper_layer_eV_per_A_per_cell": {"HSE06-D3(BJ)": -0.225}}, "eclipsed": {"sites": "AbA AbA", "energy_over_the_first_hollow_meV_per_cell": {"r²SCAN+rVV10": 328.14, "rev-vdW-DF2": 339.83, "optB86b-vdW": 334.25, "LDA": 356.88, "HSE06-D3(BJ)": 405.94}, "spacing_A": {"r²SCAN+rVV10": 3.15, "rev-vdW-DF2": 3.108, "optB86b-vdW": 3.111, "LDA": 3.073}, "upward_force_left_on_the_upper_layer_eV_per_A_per_cell": {"HSE06-D3(BJ)": -0.18}}}, "sliding_between_the_hollows": {"change_in_the_step_from_the_first_to_the_second_mV": {"r²SCAN+rVV10": 313.8, "rev-vdW-DF2": 325.5, "optB86b-vdW": 321.3, "LDA": 376.2, "HSE06-D3(BJ)": 301.6}, "half_the_change_in_polarisation_pC_per_m": {"r²SCAN+rVV10": 1.389, "rev-vdW-DF2": 1.441, "optB86b-vdW": 1.422, "LDA": 1.665, "HSE06-D3(BJ)": 1.335}, "methods_agree_on_that_change's_sign": "yes", "barrier_from_the_lower_hollow_meV_per_cell": {"r²SCAN+rVV10": 57.1, "LDA": 67.63}, "barrier_from_the_lower_hollow_meV_per_A2": {"r²SCAN+rVV10": 6.294, "LDA": 7.669}, "largest_shear_stress_out_of_the_lower_hollow_MPa": {"r²SCAN+rVV10": 1681.0, "rev-vdW-DF2": 1814.0, "optB86b-vdW": 1787.0, "LDA": 2081.0}}, "lone_wall_between_opposite_domains": {"model": "These are worked out from each method's sliding curve and the layer's stiffness, by the continuum Frenkel–Kontorova model of two flat sheets that share the strain, and not from a cell with a wall in it. A shear wall runs along the slip, and a tensile one across it. The width is the slip over its steepest gradient.", "layer's_C11_and_C12_N_per_m": {"r²SCAN+rVV10": [145.4, 30.0], "rev-vdW-DF2": [137.3, 26.4], "optB86b-vdW": [138.3, 26.7], "LDA": [145.8, 27.4]}, "shear_wall's_energy_eV_per_nm": {"r²SCAN+rVV10": 1.86, "rev-vdW-DF2": 1.892, "optB86b-vdW": 1.882, "LDA": 2.053}, "shear_wall's_width_nm": {"r²SCAN+rVV10": 2.23, "rev-vdW-DF2": 2.11, "optB86b-vdW": 2.13, "LDA": 2.02}, "tensile_wall's_energy_eV_per_nm": {"r²SCAN+rVV10": 2.953, "rev-vdW-DF2": 2.978, "optB86b-vdW": 2.963, "LDA": 3.222}, "tensile_wall's_width_nm": {"r²SCAN+rVV10": 3.55, "rev-vdW-DF2": 3.32, "optB86b-vdW": 3.35, "LDA": 3.17}}, "r²SCAN+rVV10_along_the_long_diagonal": {"shift_from_the_eclipsed_stacking_A": [0.0, 0.934, 1.869, 2.336, 2.803], "energy_meV_per_cell": [328.14, 190.4, 0.0, 31.68, 57.1], "spacing_A": [3.15, 2.896, 2.591, 2.636, 2.677], "potential's_step_mV": [0.0, -33.7, -156.9, -106.2, 0.0]}, "r²SCAN+rVV10_structure_in_the_first_hollow": {"cell_A": [[2.803, -1.6183, 0.0], [2.803, 1.6183, 0.0], [0.0, 0.0, 24.0]], "fractional_positions": {"Se": "0.0000 0.0000 0.3131; 0.3333 0.3333 0.6869", "W": "0.3333 0.3333 0.3830; 0.6667 0.6667 0.6170", "S": "0.0000 0.0000 0.4461; 0.3333 0.3333 0.5540"}}, "run_times": ["r²SCAN+rVV10 relaxation in VASP, 7 runs (3 to 6 atoms): 49 to 327 s each on 8 vCPUs (AMD EPYC, Intel Xeon).", "r²SCAN+rVV10 relaxation in VASP, 4 runs (6 atoms): 162 to 787 s each on 16 vCPUs (AMD EPYC).", "r²SCAN+rVV10 single point and bands in VASP (6 atoms): 112 s on 16 vCPUs (AMD EPYC).", "r²SCAN+rVV10 single points in VASP (6 atoms): 355 s on 8 vCPUs (Intel Xeon).", "rev-vdW-DF2 relaxation in VASP, 9 runs (3 to 6 atoms): 37 to 374 s each on 8 vCPUs (AMD EPYC, Intel Xeon).", "rev-vdW-DF2 single point and bands in VASP (6 atoms): 150 s on 8 vCPUs (AMD EPYC).", "rev-vdW-DF2 single point and bands with spin–orbit coupling in VASP (6 atoms): 345 s on 16 vCPUs (AMD EPYC).", "rev-vdW-DF2 single points in VASP (6 atoms): 331 s on 8 vCPUs (AMD EPYC).", "optB86b-vdW relaxation in VASP, 9 runs (3 to 6 atoms): 33 to 390 s each on 8 vCPUs (AMD EPYC, Intel Xeon).", "optB86b-vdW single point and bands in VASP (6 atoms): 154 s on 8 vCPUs (AMD EPYC).", "optB86b-vdW single points in VASP (6 atoms): 338 s on 8 vCPUs (AMD EPYC).", "LDA relaxation in VASP, 9 runs (3 to 6 atoms): 24 to 441 s each on 8 vCPUs (AMD EPYC, Intel Xeon).", "LDA single point and bands in VASP (6 atoms): 55 s on 8 vCPUs (AMD EPYC).", "LDA single points in VASP (6 atoms): 124 s on 8 vCPUs (Intel Xeon).", "HSE06-D3(BJ) single point in VASP, 3 runs (6 atoms): 524 to 960 s each on 32 vCPUs (AMD EPYC, Intel Xeon).", "r²SCAN+rVV10 single points with spin in VASP (6 atoms): 422 s on 8 vCPUs (AMD EPYC).", "r²SCAN+rVV10 single points of the layers, together and alone, in VASP (6 atoms): 176 s on 8 vCPUs (AMD EPYC)."]}